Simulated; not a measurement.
{"formula": "MgGa2S4", "space_group": "C2/c", "property": "relaxed structure and ground state", "method": {"name": "PBE+D3", "program": "dft", "in_general": "The crystal is relaxed with density functional theory in a plane-wave PAW code, using PBE+D3, with spin. That is PBE, a GGA functional, with the D3(BJ) correction for dispersion forces. DFT starts from a learned potential's guess (PET-MAD or PET-OMat) where that lies near the starting structure, and from the starting structure too where the guess goes far. A few collinear magnetic orders are tried wherever a moment survives, and the relaxation keeps the starting symmetry unless such an order lowers it. All this is at 0 K, for perfectly ordered crystals, without zero-point energy, spin–orbit coupling or a Hubbard U."}, "structure": {"cell": {"a": 12.662, "b": 22.556, "c": 6.391, "beta": 108.73}, "sites": [["Mg", "4e", 0, 0.0433, 0.25], ["Mg", "4e", 0, 0.2167, 0.25], ["Mg", "4e", 0, 0.8702, 0.25], ["Ga", "8f", 0.1836, 0.2994, 0.8526], ["Ga", "8f", 0.2066, 0.3749, 0.3788], ["Ga", "8f", 0.21, 0.4597, 0.8798], ["S", "8f", 0.1074, 0.0441, 0.9805], ["S", "8f", 0.1084, 0.131, 0.4803], ["S", "8f", 0.1144, 0.3007, 0.4847], ["S", "8f", 0.1265, 0.2155, 0.9943], ["S", "8f", 0.1217, 0.3818, -0.0041], ["S", "8f", 0.1295, 0.4592, 0.4949]], "relaxed_in": "PBE+D3", "starting_structure": "a calculated one from the Materials Project", "before_relaxation": {"space_group": "C2/c", "cell": {"a": 12.826, "b": 22.622, "c": 6.414, "beta": 108.61}, "sites": [["Mg", "4e", 0, 0.0444, 0.25], ["Mg", "4e", 0, 0.2186, 0.25], ["Mg", "4e", 0, 0.8706, 0.25], ["Ga", "8f", 0.1857, 0.2995, 0.855], ["Ga", "8f", 0.2096, 0.3751, 0.3837], ["Ga", "8f", 0.2137, 0.4597, 0.8844], ["S", "8f", 0.1067, 0.0437, 0.9813], ["S", "8f", 0.1083, 0.1322, 0.481], ["S", "8f", 0.1168, 0.3023, 0.4896], ["S", "8f", 0.1277, 0.2167, 0.9953], ["S", "8f", 0.1288, 0.3819, 0.0024], ["S", "8f", 0.1364, 0.4594, 0.5014]]}}, "values": {"volume_Å3_per_atom": 20.58, "density_g_per_cm3": 3.37, "formation_energy_eV_per_atom": -0.96, "band_gap_eV": 2.09, "least_direct_gap_eV": 2.09, "magnetic_order": "none"}, "notes_on_the_results": {"notes": ["Relaxed MgGa₂S₄: space group C2/c, 42 atoms in the primitive cell, 20.58 Å³ per atom, 3.37 g/cm³", "Neighbours: Mg1, Mg2 and Mg3 have 6 S at 2.51 to 2.67 Å [MgS₆ octahedron, angles 80 to 100°]. Ga1, Ga2 and Ga3 have 4 S at 2.20 to 2.36 Å [GaS₄ tetrahedron, angles 97 to 120°]. S1 and S2 have 1 Ga at 2.20 to 2.23 Å and 3 Mg at 2.51 to 2.58 Å. S3 has 2 Ga at 2.23 and 2.27 Å (105° apart) and 1 Mg at 2.56 Å. S4 has 2 Ga at 2.31 Å (83° apart) and 2 Mg at 2.63 and 2.67 Å. S5 and S6 have 3 Ga at 2.32 to 2.36 Å. The shortest Ga–Ga distance is 3.05 Å and Mg–Mg 3.74 Å.", "Formation energy: −0.960 eV per atom, from hcp Mg (space group P6_3/mmc), α-Ga (space group Cmce) and orthorhombic S₈ (space group Fddd).", "Magnetism: no moments survive from a start with parallel spins.", "Band gap (PBE+D3): 2.09 eV, direct, at Γ."]}, "run_times": {"this_calculation": ["The learned potential PET-MAD, first guess at the structure, which DFT may not use (42 atoms): 14 s on 4 vCPUs (AMD EPYC).", "PBE+D3 single point, 2 runs (42 atoms): 18 s (12 k-points, spin-polarised) and 18 s (45 k-points) on 16 vCPUs (Intel Xeon).", "PBE+D3 relaxation (42 atoms, 12 k-points, 6 steps): 26 s on 16 vCPUs (Intel Xeon).", "PBE+D3 single point with band energies (42 atoms, 12 k-points, bands at 58 k-points): 25 s on 16 vCPUs (AMD EPYC).", "PBE+D3 single point with band energies (42 atoms, 12 k-points, bands at 5 k-points): 20 s on 4 vCPUs (Intel Xeon).", "s-dftd3, D3 dispersion energies at several volumes (42 atoms): 2 s on 4 vCPUs (AMD EPYC).", "Together these used 26 vCPU-minutes."]}}